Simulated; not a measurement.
{"formula": "NdVO4", "space_group": "I4_1/amd", "property": "the optical frequencies, with the atoms that move in each", "method": {"name": "lattice dynamics at Γ, starting from the crystal as relaxed in vdW-DF3-opt2", "program": "VASP 6.6.1", "run_in": "vdW-DF3-opt2", "as_run": ["VASP calculated the vibrations at Γ from displacements in vdW-DF3-opt2, for the relaxed crystal."], "in_general": "The harmonic frequencies at the zone centre of the primitive cell are calculated in the ground state's own method and magnetic order, for a metal or an insulator. They leave out the longitudinal shift, anharmonicity and the rest of the zone, so they can't show that a crystal is stable. Against 15 or more crystals' measurements, r²SCAN's and HSE06's highest frequency was typically 2 or 3% off, more if soft. Our DFT code gives the force constants, or VASP the forces on displaced atoms, from which our own scripts take them. The scripts impose the crystal's symmetry and the acoustic sum rule, and find the modes.", "caveats": ["Our PAW files hold the 4f electrons of Nd in the core, as those of a trivalent ion, so its 4f moments and levels are left out unless a method treats that shell by name."]}, "notes": ["VASP calculated the vibrations at Γ from displacements in vdW-DF3-opt2, for the relaxed crystal."], "structure": {"origin_choice": 2, "cell": {"a": 7.354, "c": 6.436}, "sites": [["Nd", "4a", 0, 0.75, 0.125], ["V", "4b", 0, 0.25, 0.375], ["O", "16h", 0, 0.0698, 0.2053]], "relaxed_in": "vdW-DF3-opt2", "starting_structure": "a measured one from the Crystallography Open Database"}, "values": {"lowest_optical_vibration_at_Γ_in_cm⁻¹": 72, "highest_vibration_at_Γ_without_the_longitudinal_shift_in_cm⁻¹": 877}, "notes_on_the_results": {"notes": ["Optical vibrations at Γ in cm⁻¹, each with the element that has the largest share of its kinetic energy: 72 (100% O), 114 (×2, 53% Nd), 127 (86% Nd), 153 (100% O), 154 (×2, 57% O), 167 (×2, 40% O), 225 (45% O), 244 (50% O), 244 (×2, 62% O), 257 (100% O), 265 (×2, 90% O), 296 (×2, 77% O), 324 (100% O), 368 (×2, 89% O), 378 (100% O), 440 (68% O), 443 (100% O), 465 (77% O), 774 (×2, 68% O), 800 (62% O), 806 (67% O), 812 (×2, 69% O), 865 (100% O), 877 (100% O). In a polar crystal these are the transverse frequencies.", "Each element's frequency in cm⁻¹, if one of its atoms moved in every primitive cell, all in step, with the other atoms held, as a root mean square over sites and directions: Nd 146, V 502 and O 483. The root mean square of all the frequencies at Γ, with the three acoustic ones as zero, is 448 cm⁻¹."]}, "run_times": {"this_calculation": ["VASP, vdW-DF3-opt2 forces in one displaced cell for Γ phonons, 8 runs (12 atoms, 5×5×5 k-mesh): 2.5 to 5.8 min each on 16 vCPUs, summing to 30 min."]}}